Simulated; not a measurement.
{"formula": "Ti2Ag", "space_group": "I4/mmm", "property": "relaxed structure and ground state", "method": {"name": "BEEF-vdW", "program": "VASP 6.6.1", "in_general": "The crystal is relaxed with density functional theory in VASP, a plane-wave PAW code, using BEEF-vdW, a nonlocal van der Waals functional that was trained on molecules, solids and surfaces, with spin. DFT starts from a learned potential's guess (PET-MAD or PET-OMat) where that lies near the starting structure, and from the starting structure too where the guess goes far. A few collinear magnetic orders are tried wherever a moment survives, and the relaxation keeps the starting symmetry unless such an order lowers it. All this is at 0 K, for perfectly ordered crystals, without zero-point energy, spin–orbit coupling or a Hubbard U. VASP gives the energies, forces and stresses, and our own optimiser moves the atoms and the cell, with the stress corrected for the finite cutoff."}, "structure": {"cell": {"a": 2.93, "c": 12.276}, "sites": [["Ti", "4e", 0, 0, 0.3263], ["Ag", "2a", 0, 0, 0]], "relaxed_in": "BEEF-vdW", "starting_structure": "a calculated one from the Materials Project", "before_relaxation": {"space_group": "I4/mmm", "cell": {"a": 2.945, "c": 11.824}, "sites": [["Ti", "4e", 0, 0, 0.3285], ["Ag", "2a", 0, 0, 0]]}}, "values": {"volume_Å3_per_atom": 17.57, "density_g_per_cm3": 6.42, "formation_energy_eV_per_atom": -0.031, "band_gap_eV": 0.0, "magnetic_order": "none"}, "notes_on_the_results": {"notes": ["Relaxed Ti₂Ag: space group I4/mmm, 3 atoms in the primitive cell, 17.57 Å³ per atom, 6.42 g/cm³", "Neighbours: Ti has 8 Ti (4 at 2.79 and 4 at 2.93 Å) and 4 Ag at 2.97 Å [cuboctahedron]. Ag has 4 Ag at 2.93 Å and 8 Ti at 2.97 Å [cuboctahedron].", "Formation energy: −0.031 eV per atom, from hcp Ti (space group P6_3/mmc) and fcc Ag (space group Fm-3m).", "Magnetism: no moments. No lower state came from starting with parallel spins.", "Band gap (BEEF-vdW): none, so it is a metal. The density of states at the Fermi level, averaged over about 0.1 eV, is 0.80 per eV per atom."]}, "run_times": {"this_calculation": ["VASP, BEEF-vdW single point, 3 runs (3 atoms, light settings): from 17 s (512 k-points) to 32 s (512 k-points, spin-polarised) on 16 vCPUs, summing to 73 s.", "The learned potential PET-OMat, finite-difference Hessian to precondition DFT's relaxation, 2 runs (3 atoms): 12 to 14 s each on 4 vCPUs (Intel Xeon).", "VASP, BEEF-vdW relaxation, 2 runs (3 atoms): 1.9 min (400 k-points, 5 steps) and 2.7 min (1,944 k-points, 4 steps) on 16 vCPUs (AMD EPYC).", "VASP, BEEF-vdW single point with band energies (3 atoms, 800 k-points, bands at 184 k-points): 38 s on 16 vCPUs (Intel Xeon).", "Together these used 1.7 vCPU-hours."]}}